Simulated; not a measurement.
{"formula": "Ce(CO3)2", "space_group": "I-42d", "property": "band gap", "method": {"name": "HSE06, without phonons or spin–orbit coupling, but for the values that name the coupling", "program": "dft", "known_error": "In our three tests on gaps that end in an empty f level, HSE06 without spin–orbit coupling lay 0 to 1.1 eV above the measured optical gap."}, "notes": ["The change that spin–orbit coupling makes to the gap is from HSE06 made self-consistent with it.", "Coordinates of k are in the reciprocal axes of the conventional cell."], "values": {"band_gap_eV": 2.54, "gap_type": "indirect", "valence_top_at": "zone-boundary point k = (1, 0, 0)", "conduction_bottom_at": "Γ", "least_direct_gap_eV": 2.58, "least_direct_gap_at": "zone-boundary point k = (1, 0, 0)", "band_gap_with_spin_orbit_eV": 2.41, "conduction_bottom_with_spin_orbit_at": "near k = (0.42, 0, 0)", "least_direct_gap_with_spin_orbit_eV": 2.45}, "structure": {"cell": {"a": 7.997, "c": 6.542}, "sites": [["Ce", "4a", 0, 0, 0], ["C", "8d", 0.317, 0.25, 0.125], ["O", "8d", 0.1554, 0.25, 0.125], ["O", "16e", 0.1051, 0.1378, 0.7238]], "relaxed_in": "r²SCAN", "starting_structure": "a calculated one from the Alexandria database"}, "ground_state": {"method": "r²SCAN", "program": "dft", "energy_above_hull_meV_per_atom": 0, "band_gap_eV": 1.39, "magnetic_order": "none"}, "run_times": {"this_property": ["HSE06 single point with band energies (18 atoms, 4×4×4 k-mesh, bands at 3 k-points): 72 s on 16 vCPUs (AMD EPYC).", "r²SCAN+SOC single point with band energies (18 atoms, 3×3×3 k-mesh, with a search for the band edges over many further k-points): 7 s on 16 vCPUs (AMD EPYC).", "HSE06+SOC single point with band energies (18 atoms, 4×4×4 k-mesh, bands at 1 k-point): 3.1 min on 32 vCPUs (Intel Xeon).", "Together these used 2.0 vCPU-hours."]}}